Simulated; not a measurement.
{"formula": "Mn2Sn3O8", "space_group": "C2/m", "property": "surface energy and band edges", "of": {"face": "(1 0 0)", "termination": "Mn, with 2 O at 0.87 Å beneath it as cut"}, "method": {"name": "r²SCAN+U (U = 1.7 eV on Mn) on a slab, with HSE06 for the band edges that are marked so", "program": "dft", "known_error": "Magnets with a gap are untested, and on ten faces of other crystals ionisation energies were on average 0.8 eV too low in r²SCAN and 0.4 eV off in HSE06, and up to 1.7 and 1.1 too low. No slab in those tests had a U."}, "notes": ["The slab was started in the crystal's magnetic order, and no other was tried at the face.", "The moments are sizes, for each element's outermost atoms, however deep those lie. Each is within a sphere whose radius is about 0.4 of its atom's shortest bond, so a change in that bond at the face changes the value by that alone.", "The cut breaks 12.0 Mn–O (2.27 Å) bonds per nm², for the two new faces together.", "With a U, the d or f electrons at a face may have several states, and no other was sought.", "The slab is bare and stoichiometric. A learned potential (PET-OMat) chose its cut and starting positions, from which r²SCAN+U relaxed it, with its middle held. A reconstruction may have been missed.", "The values leave out spin–orbit coupling.", "The remaining notes are on the crystal's structure and ground state.", "In our tests on oxides of divalent Mn or Ni, the gap in r²SCAN with a U was mostly too narrow, by up to 1.8 eV.", "r²SCAN+U can choose the wrong magnetic order, or give one to a crystal that really has none."], "values": {"surface_energy_J_per_m2": 0.53, "ionisation_energy_eV": 5.06, "electron_affinity_eV": 3.87, "ionisation_energy_hse06_eV": 5.69, "electron_affinity_hse06_eV": 3.56, "gap_at_face_eV": 1.19, "tensile_surface_stress_averaged_over_directions_N_per_m": -1.6, "outer_atoms_move_out_from_slab_middle_A": {"Mn": -0.52}, "moment_within_spheres_of_topmost_atoms_μB": {"Mn": 3.94}, "their_moment_within_spheres_in_the_crystal_μB": {"Mn": 4.14}}, "structure": {"cell": {"a": 10.344, "b": 6.214, "c": 5.384, "beta": 102.25}, "sites": [["Mn", "4i", 0.2951, 0, 0.9089], ["Sn", "2a", 0, 0, 0], ["Sn", "4h", 0, 0.257, 0.5], ["O", "4i", 0.1016, 0, 0.3716], ["O", "4i", 0.3953, 0, 0.6162], ["O", "8j", 0.1187, 0.2252, 0.8676]], "relaxed_in": "r²SCAN+U (U = 1.7 eV on Mn)", "starting_structure": "a calculated one from the Alexandria database", "slab": {"atoms": 104, "thickness_A": 20.2, "surface_cell": {"a": 6.21, "b": 10.77, "gamma": 90.0}}}, "ground_state": {"method": "r²SCAN+U", "program": "dft", "energy_above_hull_meV_per_atom": 57, "magnetic_order": "antiferromagnetic"}, "run_times": {"this_property": ["The learned potential PET-OMat, first guess at the structure, which DFT may not use (26 atoms): 11 s on 4 vCPUs (AMD EPYC).", "The learned potential PET-OMat, screening and relaxations of candidate slabs, 5 runs: from 10 s (at most 96 atoms) to 7.8 min (at most 200 atoms, 7 faces) on 16 vCPUs (Intel Xeon), summing to 17 min.", "r²SCAN+U relaxation in a fixed cell, 5 runs (spin-polarised, cell with vacuum): from 26 s (52 atoms, 6 k-points, 5 steps) to 9.6 min (156 atoms, 4 k-points, 5 steps) on 16 vCPUs, summing to 16 min.", "r²SCAN+U single point, 8 runs (spin-polarised, cell with vacuum): from 31 s (52 atoms, 4 k-points) to 5.1 min (156 atoms, 4 k-points) on 16 vCPUs, summing to 13 min.", "r²SCAN+U single point, 3 runs (26 atoms, spin-polarised): from 19 s (36 k-points) to 28 s (40 k-points) on 4 vCPUs, summing to 69 s.", "r²SCAN+U single point (104 atoms, 4 k-points, spin-polarised, cell with vacuum): 6 s on one H100 GPU.", "r²SCAN+U single point with band energies, 3 runs (spin-polarised, cell with vacuum): from 3.1 min (104 atoms, 8 k-points, bands at 14 k-points) to 15 min (156 atoms, 4 k-points, bands at 14 k-points) on 16 vCPUs (Intel Xeon), summing to 22 min.", "r²SCAN+U single point with band energies (26 atoms, 24 k-points, bands at 1 k-point, spin-polarised): 38 s on 4 vCPUs (Intel Xeon).", "HSE06 single point (26 atoms, 24 k-points, spin-polarised): 21 s on 16 vCPUs (AMD EPYC).", "HSE06 single point, 3 runs (4 k-points, spin-polarised, cell with vacuum): from 3.4 min (52 atoms) to 11 min (104 atoms) on 16 vCPUs, summing to 22 min.", "r²SCAN+U relaxation in a fixed cell (104 atoms, 4 k-points, spin-polarised, cell with vacuum, 5 steps): 4.1 min on 16 vCPUs (AMD EPYC).", "Together these used 25 vCPU-hours and 6 s of an H100.", "These runs were for 3 cuts of its faces together."]}}